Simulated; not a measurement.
{"material": "amorphous Si₆₆Al₃₄ oxynitride with 11% N", "nominal_atomic_percent": {"Al": 12.43, "N": 6.98, "O": 56.45, "Si": 24.14}, "how_its_cells_were_made": "The learned potential PET-MAD-S 1.6 cooled 6 melts of about 101 atoms (starting temperature 3900 to 4400 K) at 86 to 97 K/ps, with its pressure corrected to DFT's, to 45% of their starting temperature, and then to 300 K in a few ps. VASP, in r²SCAN+rVV10 without spin, then relaxed each glass's atoms and volume at 0 K. Springs kept the hot anions from pairing. So fast a quench leaves more disorder than a real glass has, and the composition may really crystallise or unmix.", "cell": "Number 5 of 6. One cell's values scatter about the glass's.", "atoms_in_the_cell": {"Al": 13, "N": 7, "O": 57, "Si": 24}, "structure": {"method": "A learned potential's quench, last relaxed in r²SCAN+rVV10 by our DFT code.", "cubic_cell_side_angstrom": 11.076, "positions_angstrom": {"Al": [[0.63, 10.42, 3.03], [5.45, 4.42, 10.64], [5.18, 10.43, 4.18], [0.71, 6.34, 9.59], [9.61, 1.34, 7.29], [0.27, 5.56, 4.9], [5.06, 1.75, 8.01], [4.88, 9.42, 7.17], [4.66, 2.5, 4.65], [9.02, 10.08, 9.4], [3.24, 5.77, 0.51], [8.8, 3.77, 5.92], [8.53, 3.41, 0.53]], "N": [[1.83, 5.22, 3.9], [10.23, 9.36, 2.89], [1.58, 3.01, 1.92], [10.11, 0.25, 8.66], [10.78, 0.88, 5.87], [1.51, 10.19, 4.63], [6.17, 0.56, 0.89]], "O": [[1.62, 1.16, 8.12], [5.76, 1.84, 9.56], [7.48, 10.39, 10.11], [3.65, 2.69, 8.11], [8.64, 5.08, 0.15], [10.53, 5.38, 8.95], [10.2, 9.32, 5.62], [7.67, 6.29, 7.63], [11.05, 7.18, 4.38], [1.4, 10.3, 1.5], [9.81, 3.07, 1.67], [10.11, 9.84, 0.13], [8.6, 5.64, 2.7], [5.51, 1.89, 6.17], [8.54, 7.76, 4.3], [7.86, 9.56, 1.51], [5.47, 11.07, 7.54], [7.38, 3.86, 6.83], [5.59, 8.92, 0.29], [2.32, 2.17, 10.41], [5.3, 5.38, 6.73], [1.24, 3.67, 8.58], [4.12, 9.55, 5.36], [5.19, 1.17, 3.6], [9.03, 2.49, 4.76], [8.28, 1.96, 10.67], [3.77, 1.57, 1.42], [0.38, 3.24, 4.36], [1.25, 10.38, 9.94], [6.26, 8.47, 7.4], [0.52, 5.14, 6.55], [9.41, 7.49, 0.97], [6.58, 10.6, 5.17], [9.95, 3.2, 7.29], [6.9, 7.41, 9.75], [2.6, 7.98, 3.58], [10.96, 1.13, 3.09], [8.78, 8.64, 8.46], [7.92, 1.02, 7.03], [1.01, 9.94, 7.35], [4.24, 6.43, 4.65], [3.79, 4.01, 0.31], [1.74, 6.0, 10.87], [5.29, 4.03, 4.35], [9.39, 5.23, 5.08], [6.85, 5.98, 4.71], [2.96, 2.62, 4.32], [4.65, 10.17, 2.55], [4.83, 6.21, 10.81], [2.15, 8.0, 6.15], [1.21, 7.67, 8.66], [3.45, 9.12, 8.11], [3.63, 6.13, 2.1], [6.11, 4.56, 9.08], [6.52, 3.34, 0.54], [6.86, 6.75, 1.19], [0.07, 1.17, 0.45]], "Si": [[8.4, 6.24, 1.21], [10.03, 8.39, 4.29], [6.69, 1.79, 10.86], [0.49, 10.7, 0.26], [2.03, 8.55, 7.66], [2.25, 2.47, 8.81], [7.44, 7.77, 8.26], [10.52, 1.91, 4.56], [6.63, 5.03, 7.63], [8.33, 6.16, 4.21], [11.06, 4.36, 7.81], [2.6, 8.91, 4.87], [5.39, 5.42, 5.11], [0.31, 10.4, 5.82], [5.99, 7.38, 11.05], [3.03, 6.38, 3.55], [1.85, 3.56, 3.63], [6.57, 0.57, 6.36], [9.39, 9.05, 1.47], [0.05, 2.2, 1.71], [6.75, 10.09, 0.43], [2.84, 2.7, 0.76], [4.91, 0.62, 2.03], [0.66, 11.06, 8.6]]}}, "density": {"method": "The volume that VASP's r²SCAN+rVV10 gave after the learned potential's quench.", "known_error": "It was 4% from the measured density (root mean square) in 45 oxide glasses and dense films.", "g_per_cm3": 2.49}, "thermal_conductivity": {"method": "Calculated by the harmonic theory of Allen and Feldman, in r²SCAN+rVV10 without spin, by our plane-wave PAW DFT code. That relaxed the cell's atoms again at its volume, to 0.003 eV/Å, and found its force constants by perturbation theory, at 500 eV and Γ. They were interpolated to 4×4×4 wavevectors, with the long-ranged forces of the Born charges. A mode's diffusivity sums its couplings to the others by the heat flux, and we gave that sum's delta function a Gaussian's standard deviation of 1.5 meV, which is four spacings of the lower half of the modes. The modes have Bose–Einstein statistics, and the structure is frozen at every temperature. Anharmonicity, the long free paths of sound waves, any electrons' heat and a film's interfaces are left out.", "known_error": "It usually reads low, and it failed its check on films. For about 55 bulk oxide glasses at room temperature, it gave a median 0.8 of the measured value, and 0.65 to 1.1 for eight in ten. About a quarter of those were measured as diffusivities, which we multiplied by our own heat capacities. For 19 oxide and nitride films the median was 0.8 too, but that range was 0.5 to 1.6, and it predicted the changes between one laboratory's films no better than assuming none. In–Zn and In–Ga–Zn oxides read 0.45 to 0.75, and no oxide of Hf or Zr could be checked. Other temperatures are nearly unchecked, and the cold values can be much lower still, as Si₃N₄'s was at 100 K.", "at_300_k_w_per_m_k": 0.983, "along_x_y_and_z_at_300_k_w_per_m_k": [0.92, 1.02, 1.01], "by_temperature_w_per_m_k": {"100 K": 0.451, "150 K": 0.653, "200 K": 0.798, "250 K": 0.904, "300 K": 0.983, "400 K": 1.09, "500 K": 1.16, "600 K": 1.2}}, "dielectric_response": {"method": "Perturbation theory in r²SCAN+rVV10 by our DFT code, on a shifted 2×2×2 mesh, with the ions' part from the harmonic modes at Γ. One soft mode can dominate that part in a cell.", "known_error": "These weren't themselves checked against measurements. In 356 oxide cells both constants were a median 2% above those of a method in VASP, whose static constant erred by about 25% against measured oxides. That one was 1.6 to 1.8 times too high for five of nine films with much La or Zr, and only 0.4 to 0.6 of the four highest measured constants, those of Nb₂O₅, SrTa₂O₆, LaLuO₃ and a bismuth borate.", "electronic_dielectric_constant": 2.46, "static_dielectric_constant": 5.16, "mean_born_charges_e": {"Al": 2.69, "N": -2.03, "O": -1.68, "Si": 3.14}}, "run_times": ["r²SCAN+rVV10 relaxation, perturbation theory with a field and Allen–Feldman sums in our DFT code (101 atoms): 338 s on 16 vCPUs (AMD EPYC)."]}